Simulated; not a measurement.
{"formula": "SrZn2In2", "space_group": "I4/mmm", "property": "relaxed structure and formation energy", "method": {"name": "r²SCAN", "program": "dft", "known_error": "On alloys and other crystals with few anions or none in our tests, it missed measured formation enthalpies by 0.05 eV per atom and volumes by 1.5% on average. Its competing phases and elements may have used any of our builds. Put on one zero, their energies agreed within 0.13 meV per atom in nine of ten, but about one magnetic run in fifty ended in another state."}, "notes": ["A learned potential took the relaxation's first steps, and DFT finished it. No distortion of lower symmetry was looked for, except any that an order of spins or orbitals brings, so the crystal may be unstable against one.", "The hull is built from a list of measured and predicted phases of these elements, in the same method. Most of those were relaxed by a learned potential and then loosely by DFT, which in a few left the potential's cell as it was.", "The states at the Fermi level are averaged over about 0.1 eV.", "The formation energy is relative to fcc Sr (ferromagnetic in r²SCAN, unlike the real metal; the moments lower that metal by about 8 meV per Sr atom), hcp Zn and tetragonal In."], "values": {"formation_energy_eV_per_atom": -0.34, "energy_above_hull_meV_per_atom": 77, "cohesive_energy_eV_per_atom": 2.25, "band_gap_eV": 0.0, "states_at_fermi_level_per_eV_per_atom": 0.34, "unenhanced_sommerfeld_coefficient_mJ_per_K2_per_mol_of_atoms": 0.81, "density_g_per_cm3": 6.14, "volume_Å3_per_atom": 24.21, "magnetic_order": "none", "dimensions_of_bonding": 3, "is_polar": false, "nearest_neighbours_Å": {"Zn–In": 2.71, "Sr–In": 3.54}, "neighbours": {"Sr": "8 In at 3.54 Å and 8 Zn at 3.68 Å", "Zn": "4 In at 2.71 Å, 4 Zn at 3.24 Å and 4 Sr at 3.68 Å [distorted cuboctahedron]", "In": "4 Zn at 2.71 Å, 1 In at 2.85 Å and 4 Sr at 3.54 Å"}, "lowest_mixture_of_other_formulas": [{"formula": "Sr4Zn51", "space_group": "R-3", "share_of_atoms": 0.373, "formation_energy_eV_per_atom": -0.219, "structure_is_from": "the Materials Project"}, {"formula": "SrIn2", "space_group": "P6_3/mmc", "share_of_atoms": 0.356, "formation_energy_eV_per_atom": -0.621, "structure_is_from": "the Materials Project"}, {"formula": "SrZnIn3", "space_group": "I4mm", "share_of_atoms": 0.271, "formation_energy_eV_per_atom": -0.421, "structure_is_from": "the Materials Project"}], "energy_above_that_mixture_meV_per_atom": 77}, "structure": {"cell": {"a": 4.583, "c": 11.529}, "sites": [["Sr", "2a", 0, 0, 0], ["Zn", "4d", 0, 0.5, 0.25], ["In", "4e", 0, 0, 0.3763]], "relaxed_in": "r²SCAN", "before_relaxation": {"source": "a calculated one from the Alexandria database", "space_group": "I4/mmm", "cell": {"a": 4.626, "c": 11.684}, "sites": [["Sr", "2a", 0, 0, 0], ["Zn", "4d", 0, 0.5, 0.25], ["In", "4e", 0, 0, 0.3771]]}}, "notes_on_the_results": {"notes": ["Another structure of this formula, one built by analogy with a form of SrHg₂In₂, in space group I4/mmm too but with its atoms arranged differently, lies 53 meV per atom below the crystal. That structure has a formation energy of −0.393 eV per atom and 23.5 Å³ per atom, and is listed with 5 atoms in its primitive cell. On its own mesh of k-points, that structure's gap is zero in r²SCAN.", "No lower state came from starting with parallel spins."]}, "run_times": {"relaxation_and_ground_state": ["The learned potential PET-MAD, first guess at the structure, which DFT may not use (5 atoms): 12 s on 4 vCPUs (AMD EPYC).", "r²SCAN single point, 5 runs (5 atoms): from 5 s (256 k-points, light settings) to 24 s (75 k-points, spin-polarised) on 4 vCPUs (Intel Xeon), summing to 66 s.", "r²SCAN relaxation (5 atoms, 400 k-points, 4 steps): 14 s on 4 vCPUs (Intel Xeon).", "r²SCAN relaxation (5 atoms, 864 k-points, 4 steps): 8 s on 16 vCPUs (Intel Xeon).", "r²SCAN single point with band energies (5 atoms, 400 k-points, bands at 153 k-points): 18 s on 4 vCPUs (Intel Xeon).", "Together these used 9.5 vCPU-minutes."]}}